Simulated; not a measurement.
{"formula": "Y4Bi3Sb", "space_group": "P2/c", "property": "electric field gradients and quadrupole couplings", "method": {"name": "r²SCAN+rVV10", "program": "dft", "known_error": "In our tests on 74 crystals, 83 quadrupole couplings of various elements lay typically 10% from the measured ones, and within 25% four times in five, though small ones can be far off."}, "notes": ["Spin–orbit coupling is left out, which can move the gradients at and beside Bi and Sb. In our tests it moved some heavy elements' by next to nothing, and Bi's in Bi₂Se₃ by over half."], "caution": "Some of these results are doubtful; see the notes after them.", "values": {"sites": null}, "structure": {"cell": {"a": 7.674, "b": 8.86, "c": 7.673, "beta": 109.48}, "sites": [["Y", "4g", 0.2513, 0.1272, 0.0022], ["Y", "4g", 0.2538, 0.3771, 0.4996], ["Bi", "2e", 0, 0.1251, 0.25], ["Bi", "2e", 0, 0.6248, 0.25], ["Bi", "2f", 0.5, 0.8748, 0.25], ["Sb", "2f", 0.5, 0.3752, 0.25]], "relaxed_in": "r²SCAN+rVV10", "starting_structure": "a calculated one from the Alexandria database"}, "ground_state": {"method": "r²SCAN+rVV10", "program": "dft", "energy_above_hull_meV_per_atom": 1, "magnetic_order": "none"}, "notes_on_the_results": {"notes": ["The gradients are for atoms at rest. Vzz is the tensor's principal value of largest size, in 10²¹ V/m², and η its asymmetry. C_Q is the size of eQVzz/h, for ²⁰⁹Bi, which has spin 9/2 and Q = −422 mb (arXiv:2503.19488). A site's number counts its element's sites in the structure's order. None is given as a value, since a gradient at Bi didn't settle.", "At Bi1, Vzz = −2.27 towards a neighbouring Y and η = 0.06, so ²⁰⁹Bi has C_Q = 23.2 MHz and its highest NQR line at 3.86 MHz. A coarser mesh of k-points changes it by 11%.", "At Bi2, Vzz = +2.37 towards a neighbouring Y and η = 0.15, so ²⁰⁹Bi has C_Q = 24.2 MHz and its highest NQR line at 4.03 MHz. A coarser mesh of k-points changes it by 10%.", "The gradient at Bi3 didn't settle, since its Vzz of about −0.68 changes by 0.26 on a coarser mesh of k-points.", "By Löwdin's projections, Bi1's p orbital along the axis of Vzz holds 1.33 electrons, and the two across it 1.33 each on average; Bi2's p orbital along the axis of Vzz holds 1.33 electrons, and the two across it 1.33 each on average. These counts move charge from anions to cations, so they compare only between sites with like neighbours, and to about 0.03 electron. In our tests an imbalance of under 0.2 electron followed the gradient poorly.", "Vzz at other sites: Y1 +0.08, Y2 −0.09, Sb −0.18. Vzz at Sb is unsure, since it changes much with the k-points.", "At another element's site that isn't called unsure, a coarser mesh of k-points may change the gradient by up to a quarter, or by 0.04 × 10²¹ V/m² where it is small.", "The remaining notes are on the crystal's structure and ground state.", "Spin–orbit coupling takes the ground state's density of states at the Fermi level from 0.11 to 0.14 per eV per atom."]}, "run_times": {"this_property": ["r²SCAN+rVV10 single point with electric field gradients, 2 runs (16 atoms, 800 eV cutoff): 86 s (192 k-points) and 1.7 min (392 k-points) on 16 vCPUs (AMD EPYC).", "r²SCAN+rVV10 single point (16 atoms, 192 k-points): 39 s on 16 vCPUs (AMD EPYC).", "Together these used 61 vCPU-minutes."]}}